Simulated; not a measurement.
{"formula": "PdIn6Ga2O8", "space_group": "Fm-3m", "property": "band gap", "method": {"name": "HSE06, without phonons or spin–orbit coupling, but for the values that name the coupling", "program": "dft", "known_error": "We have no test on such crystals, and in our tests on nine compounds of Pd, Pt or Ir without moments, none an oxide, fluoride or chloride, HSE06 missed the measured gap by 0.3 eV on average, either way."}, "structure": {"cell": {"a": 10.011}, "sites": [["Pd", "4a", 0, 0, 0], ["In", "24e", 0.2525, 0, 0], ["Ga", "8c", 0.25, 0.25, 0.25], ["O", "32f", 0.3587, 0.3587, 0.3587]], "relaxed_in": "r²SCAN", "starting_structure": "a guess, made by putting other elements into another crystal's structure, and relaxing or resizing it with learned potentials"}, "values": {"band_gap_eV": 1.88, "gap_type": "indirect", "valence_top_at": "L", "conduction_bottom_at": "Γ", "least_direct_gap_eV": 1.93, "least_direct_gap_at": "Γ", "band_gap_with_spin_orbit_eV": 1.85}, "ground_state": {"method": "r²SCAN", "program": "dft", "energy_above_hull_meV_per_atom": 0, "band_gap_eV": 1.3, "magnetic_order": "none"}, "notes_on_the_results": {"notes": ["The gap with spin–orbit coupling is HSE06's, less the 0.03 eV that the coupling takes from the gap in r²SCAN on this structure."]}, "run_times": {"this_property": ["HSE06 single point (17 atoms, 4×4×4 k-mesh): 25 s on 16 vCPUs (AMD EPYC).", "r²SCAN+SOC single point with band energies (17 atoms, 4×4×4 k-mesh, with a search for the band edges over many further k-points): 13 s on 16 vCPUs (AMD EPYC).", "Together these used 10 vCPU-minutes.", "Of these, the runs added for a study of the band edges with spin–orbit coupling (methods run: r²SCAN+SOC) used 3.5 vCPU-minutes.", "A calculation may also rest on runs that weren't added for it."]}}